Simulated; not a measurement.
{"property": "adsorption energy beyond DFT", "adsorbate": "Mo(CO)6", "adsorbate_name": "hexacarbonylmolybdenum", "adsorbate_formula": "C6MoO6", "surface": "amorphous SiO₂ with 4.1 OH per nm²", "series": ["Adsorption of the metal carbonyls on amorphous SiO₂ with 4.1 OH per nm², changing the metal", "Adsorption of compounds of Mo on amorphous SiO₂ with 4.1 OH per nm², changing the ligands", "Adsorption of Mo(CO)6 on hydroxylated amorphous oxides, changing the oxide", "Adsorption of Mo(CO)6 on hydroxylated SiO₂, changing its form and face", "Adsorption of Mo(CO)6 on the metals, nitrides and oxides that meet in selective deposition, changing the surface", "Adsorption of Mo(CO)6 on amorphous SiO₂, changing how the surface is ended"], "definition": "The energy of the slab with one adsorbate, less those of the relaxed clean slab and the free adsorbate, so that a negative one means binding. It has no zero-point, thermal or spin–orbit term.", "slab": "The slab was cut from a glass that the learned potential PET-MAD-S 1.6 quenched from the melt, and that r²SCAN+rVV10 relaxed to zero stress. Its lower part is held, and the cut bonds there are capped with H or OH. That potential chose which silanols to condense, and annealed the top, and r²SCAN+rVV10 then chose among several forms. Its cell has 60 O, 29 Si and 12 H, and one adsorbate on one side, which is 0.69 per nm².", "structures": "A value beyond DFT is from single points on r²SCAN+rVV10's lattice and structures, and not at its own minimum. The structure with the adsorbate is the lowest found in which it stays whole, from poses that learned potentials proposed. No atom of it is within bonding distance of the surface. It accepts 2 hydrogen bonds.", "methods": {"RPA": "Exact exchange and the RPA's correlation on PBEsol's orbitals, with PAW, cutoffs of 570 eV for the orbitals and 200 eV for the response, and the DFT code's own corrections for that cutoff and for the mesh. It takes the whole slab, without spin, in a cell 24 Å high, with the Γ point, and the free adsorbate in a box. rSE adds renormalised single excitations.", "CCSD(T)-corrected": "The slab's value in RPA+rSE, plus CCSD(T)'s less RPA+rSE's on the slab's atoms that lie round the adsorbate, which are cut alike from the clean slab. With H on their 14 cut bonds they make a cluster of 5 separate pieces, H6O4Si2, H4O2Si, H4Si and 2 × H2O. CCSD(T) is MP2, extrapolated from triple- and quadruple-zeta sets with half of the counterpoise correction, plus its difference from MP2 in the smaller set, with frozen cores, frozen natural orbitals and a tolerance of 1 meV. The sets are correlation-consistent, with diffuse functions on O, and core–valence ones on Mo, with a pseudopotential past Ni. The cluster's RPA is extrapolated like its MP2, and its functionals take the larger set.", "the functionals": "Plane-wave PAW DFT, with a dipole correction and Gaussian smearing of 0.01 eV, extrapolated to none. r²SCAN+rVV10 relaxed the slabs at a cutoff of 570 eV with the Γ point. rev-vdW-DF2, RPBE-D3, HSE06-D3 and ωB97M-V are self-consistent single points on those structures, at 510 eV (570 for ωB97M-V). D3 is the dftd3 library's, with zero damping for RPBE and Becke–Johnson damping for HSE06. The free adsorbate is in a box, at Γ, relaxed from a conformer that the learned potential OrbMol chose. The DFT code's cutoffs are the middle of a smooth edge, and its single points have its search for lower electronic states. The slab's runs have no spin, and that with the adsorbate was tested for a magnetic state."}, "known_errors": {"beyond DFT": "This sort of face and adsorbate is unchecked against measurements. Against 14 measured energies of small molecules on hydroxylated silica, CCSD(T)-corrected erred by 0.43 eV (79%) on average, nearly all by binding too strongly, which missed our marks; r²SCAN+rVV10 erred by 0.51 eV (95%) in the same cases. All but one set a powder against the best site of one patch of glass, which is a hollow or a strained Si. In tests of convergence alone, a finer mesh or a higher response cutoff moved the RPA by 0.01 eV (1%) on average. A larger cluster moved the corrected value by 0.01 eV (1%). It also keeps the difference between RPA+rSE in plane waves and in Gaussians, which was 0.02 eV (2%) on average and 0.09 eV at most.", "the functionals": "Against 14 measured energies of small molecules on hydroxylated silica, r²SCAN+rVV10 failed our check. It missed them by 0.51 eV on average (95% of their mean), mostly binding too strongly, and changes between like cases by 0.30 eV (326%). The other methods' errors in the energies were 83% in rev-vdW-DF2, 78% in RPBE-D3, 101% in HSE06-D3 and 93% in ωB97M-V. All but one of those cases set a powder against the best site of a small patch of glass, which has deep hollows and strained Si. They leave out additions across a Si–O bond, by a rule made after the first results. On quartz, the one crystal, r²SCAN+rVV10's error was 5%. None of those adsorbates had Mo. In 76 adsorptions of molecules on silicon and, less often, its oxide and nitride, mostly weak ones, the mean differences from our values corrected to CCSD(T) were 8% (0.05 eV) for r²SCAN+rVV10, 10% for rev-vdW-DF2, 12% for ωB97M-V, 15% for RPBE-D3 and 17% for HSE06-D3. In 70 random cases, two searches that were at least as thorough as this one differed by over 0.05 eV in five (by up to 1.2 eV, or about 50%), and in a sixth only one of them found a minimum with the molecule whole. So a lower structure is missed in a few per cent or more. In 25 cases, 1.3 to 2 times the area moved the energy by 0.02 eV on average (1%), and 0.19 at most. In 27 cases on nine crystalline faces, a slab half as thick again moved it by 0.01 eV on average (1%) and 0.08 at most, but on rutile TiO₂(110) the thickness moved it by up to 0.3 eV (12%). "}, "notes": ["This is one patch of 1.5 nm² of one glass, whose sites differ from each other and from other patches'. It has strained small rings, and hollows about 5 Å deep.", "The energies here count from a higher, metastable form."], "doubts": ["Some of these results are doubtful; see the notes after them."], "adsorption_energy_eV": {"CCSD(T)-corrected": -0.68, "RPA+rSE": -0.73, "RPA": -0.58, "r²SCAN+rVV10": -0.76, "rev-vdW-DF2": -0.64, "RPBE-D3": -0.71, "HSE06-D3": -0.89, "ωB97M-V": -0.78}, "agreement": "All the methods agree on the sign.", "by_how_much_each_binds_more_than_that_CCSD(T)_value_percent": {"RPA+rSE": 7, "RPA": -15, "r²SCAN+rVV10": 12, "rev-vdW-DF2": -6, "RPBE-D3": 4, "HSE06-D3": 31, "ωB97M-V": 15}, "parts_of_RPA+rSE_eV": {"without_correlation": 0.6, "RPA_correlation": -1.18, "single_excitations": -0.15}, "the_cluster": {"adsorption_energy_on_it_alone_eV": {"r²SCAN+rVV10": -0.41, "ωB97M-V": -0.37, "Hartree–Fock": 0.19, "MP2": -0.38, "RPA": -0.3, "RPA+rSE": -0.44, "CCSD(T)": -0.39}, "the_slab's_CCSD(T)_value_with_r²SCAN+rVV10_in_place_of_RPA+rSE_eV": -0.74, "whole_counterpoise_correction_of_extrapolated_MP2_eV": 0.017, "largest_T1_diagnostic": 0.02, "structure": {"about": "In Å, with z along the outward normal. The cluster's last 14 H are its caps.", "adsorbate": ["Mo 0.00 0.00 0.00", "C 0.75 0.22 -1.92", "O 1.11 0.40 -2.99", "C -0.57 1.97 -0.04", "O -0.88 3.06 -0.01", "C 1.82 0.59 0.84", "O 2.79 0.90 1.34", "C -1.74 -0.63 -0.75", "O -2.76 -1.01 -1.15", "C 0.57 -1.98 0.22", "O 0.82 -3.07 0.44", "C -0.82 -0.11 1.87", "O -1.31 -0.17 2.90"], "cluster": ["O -5.10 -2.49 -3.46", "Si 2.37 -5.10 -2.48", "Si -5.47 -3.65 -2.40", "O -1.51 5.21 -1.99", "Si -2.61 4.15 -2.48", "Si -4.66 2.32 -2.03", "O -3.66 3.47 -1.44", "O -1.82 2.84 -3.11", "O -4.48 -3.57 -1.13", "H -4.08 -2.73 -0.90", "O 4.59 0.77 -1.26", "H 5.50 0.64 -0.94", "O 3.54 -1.56 -0.68", "H 3.83 -0.64 -0.82", "O -4.75 1.04 -1.02", "H -4.09 0.35 -1.07", "H -5.26 -2.17 -4.35", "H 2.29 -5.06 -3.96", "H 1.09 -5.63 -1.96", "H 2.49 -3.71 -1.96", "H 3.43 -6.04 -2.04", "H -5.30 -5.02 -2.95", "H -6.90 -3.40 -2.04", "H -0.86 5.66 -2.53", "H -3.46 4.91 -3.44", "H -4.18 1.88 -3.36", "H -6.05 2.85 -2.11", "H -2.28 2.24 -3.69", "H 4.50 1.57 -1.78", "H 3.61 -2.12 -1.46"]}}, "notes_on_the_results": {"doubts": ["CCSD(T)'s value moves by 0.06 eV if r²SCAN+rVV10 takes RPA+rSE's place, so it is less sure than usual."]}, "run_times": ["r²SCAN+rVV10 and ωB97M-V on capped clusters or the free adsorbate, in a quadruple-zeta basis, in the DFT code (43 atoms): 9 s on one H200.", "r²SCAN+rVV10 and ωB97M-V on capped clusters or the free adsorbate, in a quadruple-zeta basis, in the DFT code (13 atoms): 14 s on 16 vCPUs (AMD EPYC).", "MP2 on capped clusters or the adsorbate, in triple- and quadruple-zeta bases, in the DFT code (43 atoms): 131 s on one H100.", "MP2 on capped clusters or the adsorbate, in triple- and quadruple-zeta bases, in the DFT code (13 atoms): 37 s on 16 vCPUs (AMD EPYC).", "the RPA on PBEsol's orbitals, for capped clusters or the adsorbate, in triple- and quadruple-zeta bases, in the DFT code (43 atoms): 89 s on one H200.", "the RPA on PBEsol's orbitals, for capped clusters or the adsorbate, in triple- and quadruple-zeta bases, in the DFT code (13 atoms): 45 s on 16 vCPUs (AMD EPYC).", "CCSD(T) on capped clusters or the free adsorbate, in a triple-zeta basis, in the DFT code (43 atoms): 48 s on one H100.", "CCSD(T) on capped clusters or the free adsorbate, in a triple-zeta basis, in the DFT code (13 atoms): 110 s on 16 vCPUs (AMD EPYC).", "the RPA on PBEsol's orbitals, in the DFT code (114 atoms): 105 s on one H100.", "the RPA on PBEsol's orbitals, in the DFT code (101 atoms): 87 s on one H200.", "the RPA on PBEsol's orbitals, for the free adsorbate, in the DFT code (13 atoms): 70 s on one H200."]}